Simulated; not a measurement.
{"material": "amorphous Sb₅₀Se₅₀", "family": "infrared chalcogenide glasses", "design": {"base": "Sb", "second": "Se", "second_percent": 50, "third": null, "third_percent": 0, "fourth": null, "fourth_percent": 0}, "nominal_atomic_percent": {"Sb": 50.0, "Se": 50.0}, "method": "A learned potential (a NEP) cooled 6 melts of about 100 atoms (starting temperature 1200 K) at 0.7 K/ps, under 0.3 GPa, and another, PET-MAD, annealed them. r²SCAN+rVV10 then relaxed each glass's atoms and volume at 0 K. The melts were cooled under a load, which was chosen to bring six trial glasses near their measured densities. So fast a quench leaves more disorder than a real glass has, and the composition may really crystallise or unmix. The cells were relaxed in r²SCAN+rVV10 at one k-point, without spin, first by VASP and then more tightly by our DFT code, which moved a cell's atoms by up to 0.12 Å. The density, the neighbours, the spectrum and HSE06's levels are our DFT code's, of the cells as it left them. The moduli, the formation energy and any dielectric constant are VASP's, of the cells as VASP had left them. A cell counts as relaxed if no force is over 0.15 eV/Å. A learned potential proposes how the ions follow a strain or a field, and directions in which it slides are pinned. That can leave one cell's modulus a fifth too high. The moduli are Voigt's averages, an upper bound. Neighbours are counted within 0.4 Å of the sum of their covalent radii but not across four-membered rings, and their means are over the atoms. The mean bond length averages each kind of bond's median. The formation energy is from the elements' crystals and molecules, whose runs had their own cutoff and k-meshes, with no correction. The electrons' responses are plain r²SCAN's. The spectrum is our DFT code's, of independent electrons on a 2×2×2 mesh, with the empty bands raised by HSE06's shift. Tauc's line is fitted where α is 100,000 to 400,000 per cm. The index is at 1550 nm, from that spectrum alone. The index leaves out the defects' absorption, below the Tauc gap or under 0.25 eV in r²SCAN. From that cut up to the foot of the range of Tauc's fit, or to 0.2 eV above the cut if that is higher, ε₂ is capped by a curve of Tauc's form, (1 − cut/E)², which is scaled to meet the spectrum there, so that ε₂ falls to zero with no step. That shape is a choice. The index's standard error holds the cut and the cap still. A nearly gapless cell's index can be a fifth from the others'. In plain r²SCAN the mean gap of the cells is 0.75 eV at Γ, but 0.53 eV on the spectrum's mesh, so a gap at Γ can overstate a cell's band gap.", "check_against_measurements": {"summary": "Against measurements on chalcogenide films and glasses, this method's mean error, and its root-mean-square error in a change, were: density 3% low and 4% (32 cases, and 1 with no value); Young's modulus 14% low and 20% (32 cases); index 7% high and 11% (18 cases); dielectric constant κ 4% high and 24% (8 cases, and 2 with no value); Tauc gap 22% low and 29% (27 cases). Over amorphous materials of all sorts, they were 1% high and 2% for 50 bond lengths, and 1% high and 13% for 53 coordination numbers. Between like materials the Tauc gap did no better than predicting no change. There were too few cases to judge dielectric constant κ. No formation energy or thermal conductivity was compared. The check didn't have the cap on the spectrum, or our DFT code's relaxation, spectra and levels, so the errors with those are untested.", "properties": {"density": {"bar": "met", "least_change_taken_as_resolved": "10%"}, "Young's modulus": {"bar": "missed, with an error in a change of 20%, against a bar of 13% and 44% for predicting no change", "least_change_taken_as_resolved": "22%"}, "refractive index": {"bar": "missed, with an error in a change of 11%, against a bar of 3.5% and 22% for predicting no change", "least_change_taken_as_resolved": "13%"}, "mean bond length": {"bar": "missed, with an error in a change of 2.7% among films, against a bar of 2% and 22% for predicting no change", "least_change_taken_as_resolved": "4%"}, "mean coordination number": {"bar": "missed, with an error in a change of 13% (15% among films), against a bar of 10% and 69% for predicting no change", "least_change_taken_as_resolved": "17%"}}, "failed": {"Tauc gap, between like materials": "an error in a change of 29%, against a bar of 9% and 24% for predicting no change"}}, "caution": "Some of these results are doubtful; see the notes after them.", "density_g_per_cm3": {"mean": 5.411, "standard_error": 0.032, "cells": 5}, "youngs_modulus_gpa": null, "refractive_index": {"mean": 3.752, "standard_error": 0.065, "cells": 5}, "static_dielectric_constant": {"mean": 27.413, "standard_error": 0.031, "cells": 2}, "tauc_gap_ev": {"mean": 0.942, "standard_error": 0.049, "cells": 5}, "mean_coordination": {"mean": 2.624, "standard_error": 0.016, "cells": 5}, "mean_bond_length_angstrom": {"mean": 2.693, "standard_error": 0.002, "cells": 5}, "formation_energy_ev_per_atom": {"mean": -0.127, "standard_error": 0.002, "cells": 5}, "reuss_lower_bound_on_youngs_modulus_gpa": null, "neighbours": {"Sb": {"Sb": {"number": 1.04, "median_distance_angstrom": 2.917}, "Se": {"number": 2.104, "median_distance_angstrom": 2.638}}, "Se": {"Sb": {"number": 2.104, "median_distance_angstrom": 2.638}}}, "spectrum": {"note": "Near and below the gap it includes the defect states that so fast a quench leaves. There one cell's transition can dominate, and so coarse a mesh can exaggerate it. Points that those lowest transitions dominate are left out.", "photon_energy_ev": [0.9, 1.4, 1.9, 2.4, 2.9, 3.4, 3.9], "epsilon_2": [1.135, 4.317, 8.695, 12.849, 15.59, 15.935, 14.828]}, "each_cells_hse06_gap_between_levels_at_gamma_ev": [0.939, 1.01, 1.11, 1.291, 0.64], "hse06_shift_of_the_spectrum_ev": 0.299, "each_cells_refractive_index": [3.689, 3.802, 3.703, 3.586, 3.967], "notes_on_the_results": {"why_null": "Values of youngs_modulus_gpa and reuss_lower_bound_on_youngs_modulus_gpa that aren't known to be sound are left out.", "remarks": ["1 of the 6 melts ended with crystallites or stacked layers, and is left out.", "Cell 3 gave no response to a field. The electrons didn't reach self-consistency.", "HSE06's highest filled and lowest empty levels at Γ may be a defect's.", "HSE06's shift is how much further apart it puts the six levels on each side of the gap, on average, than r²SCAN does.", "Tauc's line is fitted to the cells' mean r²SCAN spectrum of independent electrons, raised by HSE06's shift, where α is 100,000 to 400,000 cm⁻¹.", "The cells that have a spectrum have a mean density of 5.411 g/cm³.", "The index depends on the place and the shape of its cut. With a linear ramp from 0.2 eV below the cut to 0.2 eV above it, in place of the cap, it would be 3.831."]}, "run_times": ["melt and quench on a learned NEP in LAMMPS, and an anneal on PET-MAD-S 1.6, 6 runs (100 atoms): 675 to 1,226 s each on 4 vCPUs (AMD EPYC, Intel Xeon).", "r²SCAN+rVV10 relaxation in our DFT code, 5 runs (100 atoms): 55 to 230 s each on 8 vCPUs (AMD EPYC, Intel Xeon).", "r²SCAN optical spectrum and HSE06 levels in our DFT code, 5 runs (100 atoms): 115 to 485 s each on 16 vCPUs (AMD EPYC, Intel Xeon)."]}